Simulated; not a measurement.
{"material": "amorphous In₁₉Sb₁₉Ge₁₃Se₄₉", "nominal_atomic_percent": {"Ge": 13.0, "In": 19.0, "Sb": 19.0, "Se": 49.0}, "how_its_cells_were_made": "A learned potential (a NEP) cooled 6 melts of about 100 atoms (starting temperature 1200 K) at 0.7 to 2.1 K/ps, under 0.3 GPa, and another, PET-MAD, annealed them. VASP, in r²SCAN+rVV10 without spin, then relaxed each glass's atoms and volume at 0 K. The melts were cooled under a load, which was chosen to bring six trial glasses near their measured densities. So fast a quench leaves more disorder than a real glass has, and the composition may really crystallise or unmix.", "cell": "Number 5 of 6. One cell's values scatter about the glass's.", "atoms_in_the_cell": {"Ge": 13, "In": 19, "Sb": 19, "Se": 49}, "structure": {"method": "A learned potential's quench, last relaxed in r²SCAN+rVV10 by our DFT code.", "cubic_cell_side_angstrom": 14.219, "positions_angstrom": {"Ge": [[7.55, 12.63, 1.87], [6.4, 3.1, 9.05], [11.18, 0.24, 11.71], [4.06, 4.96, 2.09], [3.4, 11.95, 5.56], [12.76, 3.1, 6.74], [9.58, 5.62, 10.09], [8.26, 5.1, 2.39], [6.84, 7.52, 10.29], [0.18, 10.99, 5.2], [14.17, 3.48, 10.07], [5.66, 4.27, 11.23], [3.55, 2.53, 2.36]], "In": [[7.21, 11.14, 10.1], [5.03, 8.64, 4.34], [8.27, 2.12, 13.54], [10.48, 12.15, 4.01], [1.87, 3.83, 13.18], [14.15, 9.88, 9.38], [9.98, 1.93, 8.59], [7.08, 12.53, 6.1], [7.54, 10.32, 13.93], [11.37, 9.5, 11.89], [2.0, 4.4, 6.68], [6.46, 0.45, 9.51], [14.05, 7.04, 11.59], [14.19, 4.27, 2.86], [11.83, 11.91, 8.4], [3.04, 6.7, 10.03], [0.26, 0.67, 4.55], [6.16, 5.03, 5.46], [4.05, 0.66, 13.01]], "Sb": [[5.89, 8.52, 1.55], [0.67, 8.09, 2.96], [4.69, 0.32, 3.33], [11.01, 8.77, 1.42], [2.44, 10.13, 1.97], [3.77, 0.13, 8.75], [13.61, 12.79, 1.05], [10.36, 2.5, 3.28], [9.49, 8.4, 5.23], [9.45, 12.54, 12.69], [1.26, 7.61, 5.82], [10.65, 5.33, 3.95], [6.23, 5.86, 0.76], [3.51, 11.61, 9.59], [0.71, 10.66, 13.8], [10.98, 11.68, 1.15], [13.3, 0.75, 13.35], [2.76, 12.47, 12.33], [0.77, 14.18, 11.13]], "Se": [[8.71, 9.13, 2.89], [1.83, 8.77, 11.04], [12.22, 5.87, 2.0], [8.48, 13.96, 8.07], [13.56, 9.15, 6.78], [3.66, 8.67, 0.22], [3.85, 5.56, 12.26], [9.59, 3.86, 0.74], [3.88, 5.92, 4.28], [0.39, 1.66, 7.1], [5.22, 6.85, 8.72], [13.28, 8.47, 13.83], [7.58, 5.71, 11.8], [8.85, 7.81, 9.14], [13.1, 11.47, 11.36], [11.98, 4.09, 8.78], [6.04, 9.31, 11.66], [8.34, 13.83, 4.09], [6.89, 13.31, 11.71], [1.88, 5.51, 1.13], [5.77, 2.77, 13.19], [10.91, 1.84, 5.98], [13.28, 4.97, 5.37], [2.2, 1.69, 0.57], [9.53, 8.38, 13.44], [13.64, 4.57, 12.41], [4.93, 3.51, 7.23], [9.82, 2.28, 11.44], [13.07, 9.87, 3.41], [7.01, 7.55, 5.87], [12.2, 7.92, 9.98], [9.56, 10.83, 6.18], [9.09, 0.06, 0.63], [11.98, 0.32, 9.43], [12.89, 1.91, 2.64], [12.73, 12.94, 5.41], [3.38, 8.95, 6.39], [2.3, 13.34, 3.52], [9.78, 11.07, 10.3], [4.72, 14.09, 6.33], [8.41, 4.16, 8.27], [7.26, 3.36, 3.83], [5.48, 11.33, 4.19], [2.5, 2.13, 11.17], [6.12, 10.8, 7.85], [5.34, 13.61, 1.01], [0.84, 5.66, 9.14], [1.26, 11.93, 8.38], [1.94, 2.86, 4.1]]}}, "density": {"method": "The volume that VASP's r²SCAN+rVV10 gave after the learned potential's quench.", "known_error": "It was about 4% under the measured density in 32 chalcogenide glasses and films.", "g_per_cm3": 5.38}, "thermal_conductivity": {"method": "Calculated by the harmonic theory of Allen and Feldman, in r²SCAN+rVV10 without spin, by our plane-wave PAW DFT code. That relaxed the cell's atoms again at its volume, to 0.003 eV/Å, and found its force constants by perturbation theory, at 300 eV and Γ. They were interpolated to 4×4×4 wavevectors, with the long-ranged forces of the Born charges. A mode's diffusivity sums its couplings to the others by the heat flux, and we gave that sum's delta function a Gaussian's standard deviation of 0.37 meV, which is four spacings of the lower half of the modes. The modes have Bose–Einstein statistics, and the structure is frozen at every temperature. Anharmonicity, the long free paths of sound waves, any electrons' heat and a film's interfaces are left out.", "known_error": "It usually reads low, and it failed its check on changes. For about 35 chalcogenide glasses and films at room temperature, it gave a median of about 0.75 of the measured value, and 0.6 to 1.15 for eight in ten. Most bulk selenides read about 0.7, as did Ge₂Sb₂Te₅, the best-measured film, while one laboratory's films and two Te-rich glasses mostly read high. It followed the changes among bulk Ge–Ga–Se glasses, but among like tellurides it did worse than assuming none. Other temperatures are unchecked, and many such glasses soften or crystallise below 600 K.", "at_300_k_w_per_m_k": 0.197, "along_x_y_and_z_at_300_k_w_per_m_k": [0.209, 0.18, 0.202], "by_temperature_w_per_m_k": {"100 K": 0.176, "150 K": 0.188, "200 K": 0.193, "250 K": 0.196, "300 K": 0.197, "400 K": 0.199, "500 K": 0.199, "600 K": 0.2}}, "dielectric_response": {"method": "Perturbation theory in r²SCAN+rVV10 by our DFT code, on one shifted k-point, with the ions' part from the harmonic modes at Γ. One soft mode can dominate that part in a cell.", "known_error": "These weren't checked against measurements, and defect levels in a quenched cell's gap can inflate them. In 99 chalcogenide cells the electronic constant was a median 6% above that of a method in VASP, and the static one 9%. In this cell, the program warned that the k-points may be too few for this response.", "electronic_dielectric_constant": 13.4, "static_dielectric_constant": 27.0, "mean_born_charges_e": {"Ge": 2.16, "In": 3.2, "Sb": 1.4, "Se": -2.36}}, "notes_on_the_results": {"remarks": ["3 of the 6 melts showed Bragg peaks at first, and ended amorphous only when cooled again, faster."]}, "run_times": ["r²SCAN+rVV10 relaxation, perturbation theory with a field and Allen–Feldman sums in our DFT code (100 atoms): 1,019 s on 16 vCPUs (AMD EPYC)."]}